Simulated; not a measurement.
{"formula": "TaVRuGa", "space_group": "F-43m", "property": "optical response and colour of a metal", "method": {"name": "r²SCAN", "program": "dft", "known_error": "In our tests on 21 metals, its reflectance near 633 nm missed the measured one by 4 percentage points in the median, but by 19 to 28 in copper, TiN and AuAl₂, and in an earlier test by 38 in VN."}, "notes": ["The spectrum is that of independent particles, without local fields or spin–orbit coupling. The free electrons' damping isn't calculated, but taken as 0.1 eV. The transitions between bands are smeared by 0.1 eV, and their lifetimes, which would smooth peaks and dips, are left out.", "A reflectance is a flat surface's at normal incidence, and the colour is that of its mirror reflection in daylight. They and ε are means over polarisations. The film is free-standing and has that mean ε, and the sunlight is AM1.5G. The sphere is far smaller than the wavelength, and a value for a range is a mean over photon energy. The dip is the lowest clear local minimum from 390 to 750 nm, and its place is only rough.", "These are the figures of the magnetic order that is given, and can change much with that order. The plasma energy and colour can be far off if the moments are false.", "The remaining notes are on the crystal's structure and ground state.", "r²SCAN can give a metal moments that are too large, or that the real one lacks, and can choose the wrong order."], "caution": "Some of these results are doubtful; see the notes after them.", "values": {"unscreened_plasma_energy_of_free_electrons_eV": null, "lowest_plasmon_eV": null, "interband_onset_eV": null, "reflectance_percent": {"450 nm": 57, "550 nm": 55, "633 nm": 56, "650 nm": 56}, "permittivity_at_633_nm": {"ε1": 31, "ε2": 27}, "dip_in_reflectance": {"wavelength_nm": 410, "reflectance_percent": 53}, "interband_ε2": {"0.5 eV": 0.02, "0.75 eV": 0.01, "1 eV": 0.1, "1.25 eV": 1.4, "1.5 eV": 8.6, "2 eV": 27, "3 eV": 26, "5 eV": 13}, "colour_CIELAB": {"L*": 79, "a*": 1, "b*": -1, "C*": 2}, "sunlight_absorbed_by_an_opaque_piece_percent": 48, "daylight_through_a_10_nm_film_percent": 13, "absorption_of_a_small_sphere_in_water_um2_per_um3": {"400 to 700 nm": 5.4, "700 to 1350 nm": 0.54}, "mean_interband_ε2_from_800_to_2500_nm": 1.6}, "structure": {"cell": {"a": 6.203}, "sites": [["Ta", "4a", 0, 0, 0], ["V", "4c", 0.25, 0.25, 0.25], ["Ru", "4d", 0.75, 0.75, 0.75], ["Ga", "4b", 0.5, 0.5, 0.5]], "relaxed_in": "r²SCAN", "starting_structure": "a calculated one from the Alexandria database"}, "ground_state": {"method": "r²SCAN", "program": "dft", "energy_above_hull_meV_per_atom": 11, "magnetic_order": "ferromagnetic"}, "notes_on_the_results": {"notes": ["In this method it is a semimetal, whose few free carriers depend on how the Fermi level is smeared. Their plasma energy comes out about 1.4 eV, which is too rough to count as a value, and the plasmon gets none either.", "Up to 8 eV, the mean ε₂ of the transitions between bands has local peaks of 34 at 2.8 eV and 36 at 3.5 eV. It is already over 1 at 0.3 eV, the lowest energy that is looked at, so no onset is given. But it falls under 1 higher up. Counting only energies below 5 eV, it stays there longest from 0.33 eV, and that stretch ends at 1.21 eV.", "The absorption of a small sphere of it in water has no strong, clear peak between 0.5 and 5 eV, but rises to 41 μm² per μm³ by 5 eV. The sphere's plasmon needs ε₁ near −3.5 and a small ε₂."]}, "run_times": {"this_property": ["r²SCAN single point with independent-particle optics (4 atoms, 15×15×15 k-mesh, 63 bands, k·p interpolation between the k-points, spin-polarised): 2.4 min on 4 vCPUs (Intel Xeon)."]}}